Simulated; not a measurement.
{"title": "HF replacing CH₃ on (*O)₃Si(CH₃), on amorphous SiO₂ with 4.1 Si–CH₃ per nm², at site 1", "sort": "exchange of an end group", "process": "chemical etching, by neutral molecules or atoms in a vacuum, with no ions, light or solvent", "equation": "(*O)₃Si(CH₃) + HF(g) → (*O)₃SiF + CH₄(g)", "notation": "A star marks an atom that is bound to the rest of the solid, a dot a dangling bond, and (g) one molecule or atom in the gas.", "surface": "amorphous SiO₂ with 4.1 Si–CH₃ per nm². The values are those of this slab's site 1 alone, and a glass's other sites can differ widely, even with the same formula.", "molecules": ["HF, hydrogen fluoride"], "series": [{"series": "A molecule breaks one of a surface atom's bonds (the proton's relay: none; the surface: amorphous SiO₂ with 4.1 Si–CH₃ per nm²; the site: 1; the bond: to CH₃; the atom's end groups: (CH₃); the atom's bonds to the solid: 3)", "what_changes": "the etchant", "here": "HF"}, {"series": "A molecule breaks one of a surface atom's bonds (the etchant: HF; the surface: amorphous SiO₂ with 4.1 Si–CH₃ per nm²; the site: 1; the bond: to CH₃; the atom's end groups: (CH₃); the atom's bonds to the solid: 3)", "what_changes": "the proton's relay", "here": "none"}, {"series": "A molecule breaks one of a surface atom's bonds (the etchant: HF; the proton's relay: none; the atom's end groups: (CH₃); the atom's bonds to the solid: 3; the kind of bond: an end group's)", "what_changes": "the surface and its site", "here": "amorphous SiO₂ with 4.1 Si–CH₃ per nm²; site 1; (*O)₃Si(CH₃); bond to CH₃"}], "method": {"slab": "The slab was cut from a glass that the learned potential PET-MAD-S 1.6 quenched from the melt, and that r²SCAN+rVV10 relaxed to zero stress. Its lower part is held, and the cut bonds there are capped with H or OH. That potential chose which silanols to condense, and annealed the top, and r²SCAN+rVV10 then chose among several forms. CH₃ took the place of every silanol's OH, and one Si bears two. For this record DFT relaxed all but the 34 held atoms of the slab's 113 (Si₂₉C₆H₂₄O₅₄), in a periodic cell of 12.05 by 12.04 Å at 91° (1.45 nm²) that is 25 Å high.", "dft": "Plane-wave PAW DFT, with a cutoff of 570 eV (around which the plane waves fade out), the Γ point alone, Gaussian smearing of 0.01 eV and a dipole correction. Each gas is one molecule in a box, at the same cutoff. Structures were converged on r²SCAN+rVV10's own forces, to 0.03 eV/Å unless a doubt says otherwise, by our optimiser, in which a learned potential only chooses the next point. Each energy is then a single point with a search for lower electronic states, magnetic ones included. The values in HSE06-D3(BJ), rev-vdW-DF2, RPBE and ωB97M-V are such single points on r²SCAN+rVV10's structures, and not those methods' own minima or saddles. RPBE has no dispersion term, so can put a state that dispersion binds, as it does a large adsorbed molecule, far too high.", "search": "Paths were searched with the potential PET-MAD (PET-MAD-S 1.6, learned from r²SCAN without spin), with D3(BJ) added. From 1 choice of reacting atoms it relaxed 96 poses with the bonds half made, tried to climb from 2 of them to saddles, and drove the bonds from 10 other starts, and found 11 paths, repeats included. 2 of the lowest paths were then tried in DFT. The record gives one that runs downhill from the gas if there is one, and otherwise the lowest, preferring those without side reactions. Each saddle has a negative curvature in DFT, and was followed down on both sides. A lower path, or another reaction altogether, may exist. Any barrier between the gas and the path's start wasn't searched for in DFT. Beside those counts, a second search from 21 new starts, with another learned potential, offered DFT one further path. The lowest product was also sought by a second search, from new starts.", "clusters": "A value “on a cluster” is the slab's in ωB97M-V, plus the named method's less ωB97M-V's on CH7FO3Si, which is cut from each structure around the reacting atoms, with H on its 3 cut bonds. A gas is its own cluster. Those runs are the DFT code's, all-electron and scalar-relativistic, with the functionals in x2c-TZVPPall with added diffuse functions, and with no counterpoise correction. CCSD(T) is on restricted Hartree–Fock orbitals, with a frozen core and frozen natural orbitals, in x2c-TZVPPall, and MP2 adds the step to x2c-QZVPPall with diffuse functions, without extrapolating. Whatever the cluster leaves out, such as most of a molecule's binding by dispersion, stays the hybrid's. As a test of the cut, the change from r²SCAN+rVV10 to ωB97M-V in the barrier differs by 0.02 eV between cluster and slab, or 1% of that value.", "zero_point_terms": "They are harmonic, from the vibrations of 10 atoms at and around the reacting bonds, with all the others held.", "warnings": "The optimiser's points go through the program's interface for dynamics, which can warn of a trajectory's energy whenever the search jumps to an unrelated structure. A real change of electronic state at a given structure shows against its single point, and is then listed as a doubt."}, "known_errors": ["Where 17 saddles from the same search were set against experiments, mostly for small molecules on silicon and metals, r²SCAN+rVV10's energy from the gas was off by 0.38 eV on average (70% of their mean size), and too low in 16. Against seven measured activation energies of eliminations from silanes, halodisilanes and germanes in the gas, r²SCAN+rVV10 with zero-point terms was off by 0.18 eV on average (8%), and missed our mark on the changes between like reactions (0.28 eV off, or about 100% of their mean size). On those molecules ωB97M-V (7%) and CCSD(T) (5%) met our marks. The highest step of one atom's removal didn't predict the measured activation energies of eight whole etches of Si and SiO₂, and missed our mark. Three of those, all by halogens or their atoms, had a stage for which no path to a stable product was found, and the other five were off by 0.8 eV on average (about 80%).", "In a random 44 steps with a whole barrier, a harder search from another seed moved that by a mean 0.04 eV (3%), and lowered no highest saddle by over 0.05 eV, but in two it found only a barrier 0.3 or 0.5 eV (5 or 48%) higher. Of eight with a partial or stray path, it lowered one by 1.05 eV (75% of those barriers' mean). Of 11 with no barrier, it gave a saddle in one. ", "Energies are electronic ones, extrapolated to no smearing, with no zero-point, thermal or entropy terms and no spin–orbit coupling. They hold for this slab and coverage, and the slab's size wasn't varied for this case."], "doubts": ["This is one patch of 1.5 nm² of one glass, whose sites differ from each other and from other patches'. It has strained small rings, and hollows about 5 Å deep. Its CH₃ are crowded, so taking one off can also release strain."], "reacting_bonds": {"mechanism_searched": "The reacting Si atom gains F, and the C atom from which it parts gains H.", "site_and_mechanism": "directly", "bonds_to_form": ["Si79–F114", "C90–H115"], "bonds_to_break": ["F114–H115", "Si79–C90"]}, "outcome": "One saddle was found on the path.", "values": [{"quantity": "barrier", "definition": "The energy of the saddle less that of the path's start.", "eV": {"r²SCAN+rVV10": 1.76, "CCSD(T) on a cluster": 2.06, "HSE06-D3(BJ)": 1.91, "rev-vdW-DF2": 1.77, "RPBE": 1.9, "ωB97M-V": 1.93}, "agreement": "The slab's 4 methods with dispersion span 0.17 eV, or 10% of r²SCAN+rVV10's value.", "zero_point_term_to_add_eV": {"r²SCAN+rVV10": -0.09}}, {"quantity": "saddle's energy from the gas", "definition": "The energy of the saddle less that of the reactants apart. It's negative where the saddle lies below the gas's level.", "eV": {"r²SCAN+rVV10": 1.32, "CCSD(T) on a cluster": 1.67, "HSE06-D3(BJ)": 1.51, "rev-vdW-DF2": 1.37, "RPBE": 1.72, "ωB97M-V": 1.53}, "agreement": "The slab's 4 methods with dispersion agree on the sign, and span 0.21 eV, or 16% of r²SCAN+rVV10's value. RPBE, without dispersion, has the same sign as r²SCAN+rVV10.", "zero_point_term_to_add_eV": {"r²SCAN+rVV10": -0.01}}, {"quantity": "reverse barrier", "definition": "The energy of the saddle less that of the path's end.", "eV": {"r²SCAN+rVV10": 3.24, "CCSD(T) on a cluster": 3.56, "HSE06-D3(BJ)": 3.3, "rev-vdW-DF2": 3.15, "RPBE": 3.33, "ωB97M-V": 3.37}, "agreement": "The slab's 4 methods with dispersion span 0.22 eV, or 7% of r²SCAN+rVV10's value.", "zero_point_term_to_add_eV": {"r²SCAN+rVV10": -0.08}}, {"quantity": "adsorption energy", "definition": "The energy of the path's start less that of the reactants apart. It's negative where the gas binds, before it reacts. Only places near the reacting sites were searched.", "eV": {"r²SCAN+rVV10": -0.44, "CCSD(T) on a cluster": -0.39, "HSE06-D3(BJ)": -0.4, "rev-vdW-DF2": -0.41, "RPBE": -0.19, "ωB97M-V": -0.4}, "agreement": "The slab's 4 methods with dispersion agree on the sign, and span 0.04 eV, or 9% of r²SCAN+rVV10's value. RPBE, without dispersion, has the same sign as r²SCAN+rVV10.", "zero_point_term_to_add_eV": {"r²SCAN+rVV10": 0.07}}, {"quantity": "reaction energy", "definition": "The energy of the products apart less that of the reactants apart. It's negative where the step releases energy. The surface after was relaxed from this path's end, and may not be in its lowest form.", "eV": {"r²SCAN+rVV10": -1.73, "CCSD(T) on a cluster": -1.68, "HSE06-D3(BJ)": -1.56, "rev-vdW-DF2": -1.58, "RPBE": -1.66, "ωB97M-V": -1.64}, "agreement": "The slab's 4 methods with dispersion agree on the sign, and span 0.17 eV, or 10% of r²SCAN+rVV10's value. RPBE, without dispersion, has the same sign as r²SCAN+rVV10.", "zero_point_term_to_add_eV": {"r²SCAN+rVV10": 0.04}}, {"quantity": "reaction energy before anything leaves", "definition": "The energy of the path's end less that of the reactants apart.", "eV": {"r²SCAN+rVV10": -1.92, "CCSD(T) on a cluster": -1.89, "HSE06-D3(BJ)": -1.79, "rev-vdW-DF2": -1.78, "RPBE": -1.62, "ωB97M-V": -1.84}, "agreement": "The slab's 4 methods with dispersion agree on the sign, and span 0.14 eV, or 7% of r²SCAN+rVV10's value. RPBE, without dispersion, has the same sign as r²SCAN+rVV10.", "zero_point_term_to_add_eV": {"r²SCAN+rVV10": 0.06}}, {"quantity": "desorption energy of what leaves", "definition": "The energy of the products apart less that of the path's end. It includes the surface's relaxation afterwards, and no barrier to it was searched for.", "eV": {"r²SCAN+rVV10": 0.19, "CCSD(T) on a cluster": 0.2, "HSE06-D3(BJ)": 0.24, "rev-vdW-DF2": 0.2, "RPBE": -0.04, "ωB97M-V": 0.21}, "agreement": "The slab's 4 methods with dispersion agree on the sign, and span 0.05 eV, or 26% of r²SCAN+rVV10's value. RPBE, without dispersion, has the opposite sign to r²SCAN+rVV10.", "zero_point_term_to_add_eV": {"r²SCAN+rVV10": -0.02}}], "rate_constants": {"about": "log₁₀ of rates in s⁻¹ over one saddle at one site, by harmonic transition-state theory. Each takes its method's energies, and r²SCAN+rVV10's quantum vibrations of the atoms that the zero-point terms cover, with those under 50 cm⁻¹ raised to that. The spread is that of the methods with dispersion. It isn't the whole error, since tunnelling, other paths, anharmonic motion and the other atoms' entropy are left out. None is given where a barrier is too low for the theory, or from a molecule that the method binds by under 3kT. They haven't been checked against measurements, and aren't rates of growth or etching.", "tables": [{"of": "From the gas over the saddle. It's for a free site and an ideal gas at 1 Torr, and holds while adsorbed molecules mostly desorb again. None is given where they would mostly fill the site.", "rates": [{"celsius": 25, "log10_per_second": {"r²SCAN+rVV10": -19.5, "CCSD(T) on a cluster": -25.3, "HSE06-D3(BJ)": -22.6, "rev-vdW-DF2": -20.2, "RPBE": -26.1, "ωB97M-V": -23.0}, "spread_in_decades": 5.8}, {"celsius": 250, "log10_per_second": {"r²SCAN+rVV10": -10.2, "CCSD(T) on a cluster": -13.5, "HSE06-D3(BJ)": -12.0, "rev-vdW-DF2": -10.6, "RPBE": -14.0, "ωB97M-V": -12.2}, "spread_in_decades": 3.3}, {"celsius": 600, "log10_per_second": {"r²SCAN+rVV10": -5.2, "CCSD(T) on a cluster": -7.2, "HSE06-D3(BJ)": -6.3, "rev-vdW-DF2": -5.4, "RPBE": -7.5, "ωB97M-V": -6.4}, "spread_in_decades": 2.0}]}, {"of": "From the path's start over the saddle. The molecule can desorb instead, so this doesn't rank gases by how readily they react.", "rates": [{"celsius": 25, "log10_per_second": {"r²SCAN+rVV10": -16.6, "CCSD(T) on a cluster": -21.6, "HSE06-D3(BJ)": -19.2, "rev-vdW-DF2": -16.9, "RPBE": -19.1, "ωB97M-V": -19.5}, "spread_in_decades": 5.0}, {"celsius": 250, "log10_per_second": {"r²SCAN+rVV10": -4.6, "CCSD(T) on a cluster": -7.4, "HSE06-D3(BJ)": -6.0, "rev-vdW-DF2": -4.7, "RPBE": null, "ωB97M-V": -6.2}, "spread_in_decades": 2.8}, {"celsius": 600, "log10_per_second": {"r²SCAN+rVV10": 1.8, "CCSD(T) on a cluster": 0.1, "HSE06-D3(BJ)": 0.9, "rev-vdW-DF2": 1.8, "RPBE": null, "ωB97M-V": 0.9}, "spread_in_decades": 1.7}]}, {"of": "Backwards from the path's end over the saddle. The molecule can desorb instead, so this doesn't rank gases by how readily they react.", "rates": [{"celsius": 25, "log10_per_second": {"r²SCAN+rVV10": -43.0, "CCSD(T) on a cluster": -48.4, "HSE06-D3(BJ)": -44.1, "rev-vdW-DF2": -41.5, "RPBE": null, "ωB97M-V": -45.3}, "spread_in_decades": 6.9}, {"celsius": 250, "log10_per_second": {"r²SCAN+rVV10": -20.4, "CCSD(T) on a cluster": -23.4, "HSE06-D3(BJ)": -21.0, "rev-vdW-DF2": -19.5, "RPBE": null, "ωB97M-V": -21.7}, "spread_in_decades": 3.9}]}]}, "notes": ["A separate search over sites and conformers found no product of this equation alone that lies more than 0.05 eV below this path's."], "states": {"about": "All of these are r²SCAN+rVV10's, unless a key names another method. An atom's number is its place in the cell, and a bonded neighbour is any atom within about 1.3 times the sum of the covalent radii, which at a saddle can be a mere contact. Energies count from the surface before the step, with any arriving gas far away. An imaginary wavenumber is from DFT's curvature along a direction that the optimiser's model gave, so its size is a lower limit. Stiff vibrations are the harmonic ones above 1300 cm⁻¹, of the atoms around the reacting bonds alone. A slab's gap and edges are those of the whole thin slab at its k-points, surface states and underside included, so they aren't the material's own. Where a molecule has no bound empty level, its LUMO is a state of its box. The dipole is the whole cell's, and is positive where its positive end is on top.", "in_order": [{"state": "the surface before the step", "is": "a minimum", "lengths_Å": {"Si79–C90": 1.85}, "stiff_vibrations_per_cm": [1456, 1461, 3035, 3107, 3137], "bonded_neighbours_Å": {"Si79": "O70 1.62, O80 1.64, O68 1.67, C90 1.85", "C90": "H91 1.09, H92 1.09, H93 1.09, Si79 1.85"}, "bader_charges_e": {"Si79": 3.23, "C90": -0.77}, "gap_eV": {"r²SCAN+rVV10": 6.15, "HSE06-D3(BJ)": 6.98}, "band_edges_from_the_vacuum_eV": {"r²SCAN+rVV10": {"highest_filled": -7.25, "lowest_empty": -1.11}, "HSE06-D3(BJ)": {"highest_filled": -7.93, "lowest_empty": -0.94}}, "dipole_e_Å": 0.12}, {"state": "the arriving gas", "is": "a molecule of HF", "lengths_Å": {"F114–H115": 0.92}, "stiff_vibrations_per_cm": [4095], "bonded_neighbours_Å": {"F114": "H115 0.92", "H115": "F114 0.92"}, "bader_charges_e": {"F114": -0.72, "H115": 0.72}, "homo_lumo_gap_eV": {"r²SCAN+rVV10": 9.73, "HSE06-D3(BJ)": 10.74}}, {"state": "the path's start", "is": "a minimum", "energy_eV": -0.44, "lengths_Å": {"Si79–F114": 3.66, "C90–H115": 3.85, "F114–H115": 0.94, "Si79–C90": 1.85}, "stiff_vibrations_per_cm": [1455, 1459, 3038, 3107, 3140, 3652], "bonded_neighbours_Å": {"Si79": "O70 1.62, O68 1.66, O80 1.67, C90 1.85", "C90": "H91 1.09, H92 1.09, H93 1.09, Si79 1.85", "F114": "H115 0.94", "H115": "F114 0.94"}, "bader_charges_e": {"Si79": 3.23, "C90": -0.78, "F114": -0.77, "H115": 0.73, "sum over the atoms from the gas": -0.04}, "gap_eV": {"r²SCAN+rVV10": 6.16, "HSE06-D3(BJ)": 7.03}, "dipole_e_Å": -0.1}, {"state": "the saddle", "is": "a saddle", "energy_eV": 1.32, "lengths_Å": {"Si79–F114": 1.94, "C90–H115": 1.34, "F114–H115": 1.18, "Si79–C90": 2.12}, "angles_deg": {"H115–F114–Si79": 67, "C90–Si79–F114": 75, "F114–H115–C90": 160, "Si79–C90–H115": 59}, "imaginary_wavenumber_per_cm": 865, "stiff_vibrations_per_cm": [1404, 1445, 1719, 2975, 3101, 3190], "bonded_neighbours_Å": {"Si79": "O70 1.62, O80 1.63, O68 1.70, H115 1.83, F114 1.94, C90 2.12", "C90": "H91 1.08, H92 1.09, H93 1.10, H115 1.34, Si79 2.12", "F114": "H115 1.18, Si79 1.94", "H115": "F114 1.18, C90 1.34, Si79 1.83"}, "bader_charges_e": {"Si79": 3.27, "C90": -0.67, "F114": -0.79, "H115": 0.51}, "gap_eV": {"r²SCAN+rVV10": 6.07, "HSE06-D3(BJ)": 6.91}, "dipole_e_Å": 0.04}, {"state": "the path's end", "is": "a minimum", "energy_eV": -1.92, "lengths_Å": {"Si79–F114": 1.58, "C90–H115": 1.09, "F114–H115": 3.79, "Si79–C90": 5.49}, "bonded_neighbours_Å": {"Si79": "F114 1.58, O70 1.60, O80 1.62, O68 1.65", "C90": "H115 1.09, H91 1.09, H93 1.09, H92 1.09", "F114": "Si79 1.58", "H115": "C90 1.09"}, "bader_charges_e": {"Si79": 3.35, "C90": 0.01, "F114": -0.87, "H115": 0.0}, "gap_eV": {"r²SCAN+rVV10": 6.19, "HSE06-D3(BJ)": 7.08}, "dipole_e_Å": -0.08}, {"state": "the surface after the step", "is": "a minimum", "lengths_Å": {"Si79–F114": 1.58}, "bonded_neighbours_Å": {"Si79": "F114 1.58, O70 1.60, O80 1.62, O68 1.65", "F114": "Si79 1.58"}, "bader_charges_e": {"Si79": 3.35, "F114": -0.87}, "gap_eV": {"r²SCAN+rVV10": 6.2, "HSE06-D3(BJ)": 7.07}, "band_edges_from_the_vacuum_eV": {"r²SCAN+rVV10": {"highest_filled": -7.54, "lowest_empty": -1.34}, "HSE06-D3(BJ)": {"highest_filled": -8.21, "lowest_empty": -1.14}}, "dipole_e_Å": -0.07}, {"state": "the leaving gas", "is": "a molecule of CH₄", "lengths_Å": {"C90–H115": 1.09}, "bonded_neighbours_Å": {"C90": "H92 1.09, H115 1.09, H93 1.09, H91 1.09", "H115": "C90 1.09"}, "bader_charges_e": {"C90": 0.02, "H115": -0.01}, "homo_lumo_gap_eV": {"r²SCAN+rVV10": 9.74, "HSE06-D3(BJ)": 10.18}}]}, "structures": {"about": "Positions in Å of the reacting groups and the atoms that hold them, with the vacuum along +z. The minima and saddles are r²SCAN+rVV10's. The slab is periodic in its plane, so two bonded atoms may be printed a cell apart.", "the path's start": "O68 11.70 6.22 13.41; O70 9.72 6.95 15.00; Si79 11.31 6.64 14.97; O80 12.07 8.07 15.36; C90 11.99 5.42 16.19; H91 12.01 4.40 15.83; H92 13.02 5.72 16.42; H93 11.43 5.45 17.13; F114 10.51 9.74 16.74; H115 11.05 9.16 16.23", "the saddle": "O68 11.77 6.22 13.51; O70 9.77 7.00 14.80; Si79 11.33 6.65 15.09; O80 12.24 7.95 15.48; C90 12.50 5.03 15.81; H91 12.28 4.22 15.12; H92 13.47 5.48 15.59; H93 12.63 4.57 16.80; F114 10.81 6.44 16.95; H115 11.61 5.65 16.59", "the path's end": "O68 11.70 6.22 13.42; O70 9.68 7.00 14.94; Si79 11.26 6.72 14.92; O80 12.11 8.03 15.38; C90 15.27 2.99 15.34; H91 15.72 2.00 15.31; H92 15.75 3.63 14.61; H93 15.38 3.42 16.34; F114 11.68 5.60 15.96; H115 14.21 2.92 15.11"}, "run_times": ["search for the step's paths with the learned potential PET-MAD and D3(BJ) (115 atoms): 3,485 s on 16 vCPUs (AMD EPYC).", "starts for a second search with the learned potential PET-MAD and D3(BJ) (115 atoms): 367 s on 8 vCPUs (AMD EPYC).", "searches for saddles and their ends with a learned potential, and not DFT (115 atoms): 15 s on one shared H100.", "single points on a second search's paths with the learned potential PET-MAD and D3(BJ) (115 atoms): 137 s on 4 vCPUs (AMD EPYC).", "r²SCAN+rVV10 relaxation, with the learned potential PET-MAD choosing the steps, 7 runs (110 to 115 atoms): 55 to 211 s each on 16 vCPUs (AMD EPYC 9755, Intel Xeon, Intel Xeon Platinum 8375C, Intel Xeon Platinum 8488C).", "r²SCAN+rVV10 single point, with a search for lower electronic states, 10 runs (110 to 115 atoms): 54 to 156 s each on 16 vCPUs (AMD EPYC, AMD EPYC 9R45, Intel Xeon).", "r²SCAN+rVV10 relaxation of a molecule in the DFT code, with the learned potential PET-MAD choosing the steps, 3 runs (2 to 5 atoms): 11 to 37 s each on 8 vCPUs (AMD EPYC, Intel Xeon).", "r²SCAN+rVV10 single point of a molecule in the DFT code, with a search for lower electronic states, 3 runs (2 to 5 atoms): 17 to 74 s each on 8 vCPUs (AMD EPYC, Intel Xeon).", "r²SCAN+rVV10 search for saddles and their ends in the DFT code, with the learned potential PET-MAD choosing the steps (115 atoms): 1,217 s on 16 vCPUs (AMD EPYC 9755).", "search for the lowest product with the learned potential PET-MAD and D3(BJ) (115 atoms): 306 s on 16 vCPUs (AMD EPYC).", "first guesses at the step's saddles with the learned potential PET-MAD and D3(BJ) (115 atoms): 441 s on 16 vCPUs (AMD EPYC).", "relaxations with a learned potential, and not DFT (110 atoms): 27 s on one shared H100.", "checks of the proposed structures with the learned potential PET-MAD and D3(BJ) (115 atoms): 57 s on 8 vCPUs (AMD EPYC).", "rev-vdW-DF2 single point of a molecule in the DFT code, with a search for lower electronic states, 2 runs (2 to 5 atoms): 9 to 17 s each on 8 vCPUs (AMD EPYC, Intel Xeon).", "RPBE single point of a molecule in the DFT code, with a search for lower electronic states, 2 runs (2 to 5 atoms): 6 to 9 s each on 8 vCPUs (AMD EPYC, Intel Xeon).", "HSE06-D3(BJ) single point of a molecule in the DFT code, with a search for lower electronic states, 2 runs (2 to 5 atoms): 12 to 17 s each on 8 vCPUs (AMD EPYC, Intel Xeon).", "ωB97M-V single point of a molecule in the DFT code, with a search for lower electronic states, 2 runs (2 to 5 atoms): 30 to 51 s each on 8 vCPUs (AMD EPYC, Intel Xeon).", "rev-vdW-DF2 single point, with a search for lower electronic states (113 atoms): 103 s on 16 vCPUs (AMD EPYC 9755).", "RPBE single point, with a search for lower electronic states (113 atoms): 47 s on 16 vCPUs (AMD EPYC).", "HSE06-D3(BJ) single point, with a search for lower electronic states (113 atoms): 200 s on 16 vCPUs (AMD EPYC).", "ωB97M-V single point, with a search for lower electronic states (113 atoms): 486 s on 16 vCPUs (AMD EPYC).", "rev-vdW-DF2 single points on 4 structures in the DFT code, with a search for lower electronic states (115 atoms): 130 s on 16 vCPUs (AMD EPYC).", "RPBE single points on 4 structures in the DFT code, with a search for lower electronic states (115 atoms): 140 s on 16 vCPUs (AMD EPYC).", "HSE06-D3(BJ) single points on 4 structures in the DFT code, with a search for lower electronic states (115 atoms): 698 s on 16 vCPUs (AMD EPYC).", "ωB97M-V single points on 4 structures in the DFT code, with a search for lower electronic states (115 atoms): 2,406 s on 16 vCPUs (AMD EPYC).", "r²SCAN+rVV10 force constants by finite differences in the DFT code, 5 runs (110 to 115 atoms): 227 to 1,192 s each on 16 vCPUs (AMD EPYC, Intel Xeon).", "r²SCAN+rVV10 force constants by finite differences in the DFT code, 2 runs (2 to 5 atoms): 25 to 85 s each on 8 vCPUs (AMD EPYC, Intel Xeon).", "single points of a molecule or a capped cluster in HSE06-D3(BJ), ωB97M-V, r²SCAN+rVV10, in a triple-zeta basis, in the DFT code, 7 runs (2 to 13 atoms): 3 to 8 s each on 8 vCPUs (AMD EPYC, AMD EPYC 9755, Intel Xeon).", "CCSD(T) of a molecule or a capped cluster in a triple-zeta basis, with MP2 in a quadruple-zeta one, in the DFT code, 4 runs (2 to 11 atoms): 4 to 99 s each on 8 vCPUs (AMD EPYC, Intel Xeon).", "CCSD(T) of a molecule or a capped cluster in a triple-zeta basis, with MP2 in a quadruple-zeta one, in the DFT code, 3 runs (13 atoms): 20 to 52 s each on 16 vCPUs (AMD EPYC, Intel Xeon)."]}